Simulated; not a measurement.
{"film": "amorphous InGaZnO₄ of low density (4.75 g/cm³)", "defect": "one added H", "method": "Plane-wave PAW DFT in VASP 6.6.1, with the potentials In_d, Ga_d_GW, Zn, O and H, at 450 eV, in a periodic amorphous cell of about 72 metal atoms, made self-consistent at the one k-point (¼, ¼, ¼). Each run begins with a rough one in PBEsol, which in a charged cell gives a BRMIX warning, as it starts from neutral atoms. Every run is a single point at a structure that r²SCAN relaxed in our DFT code, in a cell that a learned potential had quenched. A defect's structure is a minimum from a search about one site. It needn't be the lowest there, nor its charge the stable one. The cell has one defect for about 100 O, and a uniform background cancels any charge. Its O are matched to the perfect film's by the least movement, which also names any vacant site, and a distance from the defect is from the nearest of that site and its H. r²SCAN and LAK are meta-GGAs, and HSE06 is a screened hybrid. A quadrupole coupling, as NMR sees it, is C_Q = eQV_zz/h, where V_zz is the largest principal value in size of the electric field gradient at the nucleus, with the atoms at rest and no spin. η is that tensor's asymmetry, from 0 to 1, and near 1 the sign of C_Q means little. Q is 2.85783 for ²H, −25.58 for ¹⁷O, 772 for ¹¹⁵In, 107 for ⁷¹Ga and 122 for ⁶⁷Zn, in mb (Pyykkö, Mol. Phys. 116, 1328, 2018), the last good to 8%. The cores are frozen, so their polarisation is left out. The atoms described are any H, any hydroxyl's O, the nearest metal to any H on metal and, where electrons are trapped, the nearby metal or pair of metals whose spheres gain most s electrons in r²SCAN. Beside an H, those must also match the metals that hold the electrons in our DFT code. If that leaves no O or no metal, the most changed one is added, which is that within 4 Å whose 1s level the defect moves most, up or down. In, Ga and Zn count as bonded to O within 2.65, 2.35 and 2.5 Å, and to H within 2.45, 2.2 and 2.25, and H to O within 1.3.", "film's_making": "The film is modelled by 8 cubic, periodic and stoichiometric cells of 168 atoms, with no surface and no hydrogen of their own. A learned potential cooled each from a melt, at 10 K/ps from 1,900 to 700 K, in a swollen box that it then released, which left it less dense, with wider voids. r²SCAN relaxed the cells to zero pressure, though a cube keeps a shear stress of about 1 GPa, and aged them: it put a vacancy (neutral, and +2) or a proton at each O, or a hydride beside each metal atom, relaxed, undid that and relaxed again, and kept any form that was over 0.04 eV lower with no O–O or metal–metal bond. A wider search can still find lower ones. A sputtered or ALD film isn't made so, and its structure may differ.", "known_errors": "Against PySCF's r²SCAN with all electrons in 11 small molecules, the gradients at In, Ga and Zn were on average 10 to 12% too small with the usual potentials, and 2 to 4% with semicore ones, which free the next s and p shells. With either they were about 4% too small at O, and 3% too large at H. In four cells of amorphous InGaZnO₄, semicore potentials raised In's by 10%, Ga's by 9% and Zn's by 4%. No value here is corrected for that. In five defects' cells with the usual potentials, a cutoff of 600 eV or four k-points moved an element's in r²SCAN by under 1% on average. No larger cell was tried, and no second code has repeated a film.", "lab_check": "Against seven measured couplings of Zn, Ga and O in crystalline oxides and hydroxides, r²SCAN's median miss was 20%, which misses our bar of 15%, LAK's 20% and HSE06's 18%. r²SCAN's were 20 to 26% too small at three Ga, 43% at the one Zn, and up to 17% too large at three O. With semicore potentials, which we tried afterwards, its median miss was 18%. We found none at In or H, or in a film.", "series": "Quadrupole couplings: added H atoms in amorphous InGaZnO₄ of low density (4.75 g/cm³)", "cell": {"name": "cell 6, site 152", "atoms_with_no_defect": "In24 Ga24 Zn24 O96", "side_Å": 13.84, "film's_density_g/cm³": 4.75}, "charge": "+1", "hydrogen_is": "a hydroxyl", "atoms_within_4_Å_of_the_defect_or_described_below,_by_their_numbers_in_this_cell,_xyz_in_Å": "H 168: 0.00 0.00 0.00; O 158: 0.08 0.59 0.77; O 105: -0.46 -1.81 -0.41; Ga 33: -1.16 0.25 2.17; Ga 43: -0.06 -2.38 1.22; In 13: -0.27 2.74 0.70; O 152: -0.66 -1.40 2.76; O 89: -2.86 0.06 1.54; Ga 31: -1.60 -2.20 -1.81; O 149: 3.09 1.32 -0.58; O 112: 1.10 3.13 -0.85; O 156: -1.07 1.99 2.66; O 101: -2.23 2.78 0.03; O 99: -0.71 -1.39 -3.28; O 139: 2.48 -0.97 -2.61; O 137: 1.59 -2.94 1.87; O 145: -3.25 -1.45 -1.64; Ga 25: -3.46 1.69 0.87", "about_this_form": ["The film doesn't go back once this defect is undone, so its changes include a lasting rearrangement."], "nuclei": [{"nucleus": "²H of atom 168", "is": "a hydroxyl's H", "neighbours_(and_how_many_O_each_metal_has)": "nearest O at 0.977 and 1.91 Å; its O has Ga at 1.89 Å (4 O), In at 2.17 Å (5 O)", "C_Q_MHz": {"r²SCAN": 0.258, "LAK": 0.258, "HSE06": 0.259}, "η": {"r²SCAN": 0.05, "LAK": 0.05, "HSE06": 0.05}}, {"nucleus": "¹⁷O of atom 158", "is": "a hydroxyl's O", "neighbours_(and_how_many_O_each_metal_has)": "Ga at 1.89 Å (4 O), In at 2.17 Å (5 O); H at 0.977 Å", "from_the_defect_Å": 0.98, "in_the_perfect_film": "Ga at 1.84 Å (4 O), Ga at 1.96 Å (4 O), In at 2.08 Å (4 O)", "moved_from_there_Å": 0.5, "in_the_perfect_film_in_r²SCAN": {"C_Q_MHz": 5.72, "η": 0.78}, "C_Q_MHz": {"r²SCAN": -5.74, "LAK": -5.84, "HSE06": -5.8}, "η": {"r²SCAN": 0.97, "LAK": 0.86, "HSE06": 0.99}}, {"nucleus": "⁷¹Ga of atom 31", "is": "the most changed metal within 4 Å", "neighbours": "O at 1.82, 1.82, 1.85 and 1.90 Å; nearest metal Zn at 3.25 Å", "from_the_defect_Å": 3.27, "in_the_perfect_film": "O at 1.81, 1.82, 1.86 and 1.90 Å; nearest metal Zn at 3.22 Å", "moved_from_there_Å": 0.11, "in_the_perfect_film_in_r²SCAN": {"C_Q_MHz": -12.9, "η": 0.84}, "C_Q_MHz": {"r²SCAN": 13.2, "LAK": 13.2, "HSE06": 13.8}, "η": {"r²SCAN": 0.66, "LAK": 0.65, "HSE06": 0.64}}], "other_atoms_within_4_Å": {"columns": "the atom (and its neighbours), its distance from the defect in Å, C_Q in MHz in the perfect film in r²SCAN, the same here in r²SCAN, LAK and HSE06, and η here in r²SCAN", "rows": ["O 105 (Ga2, was Ga2Zn) 1.91 -4.98 -6.40 -5.99 -6.64 0.27", "Ga 33 (4 O) 2.47 -27.8 19.6 19.8 20.5 0.75", "Ga 43 (4 O) 2.68 23.1 -26.5 -26.6 -27.9 0.35", "In 13 (5 O, was 4 O) 2.84 -100 154 152 161 0.48", "O 152 (InGa2) 3.17 5.55 5.64 5.27 5.84 0.45", "O 89 (InGa2) 3.25 5.57 4.85 4.41 5.06 0.11", "O 149 (GaZn2) 3.41 4.03 4.59 4.34 4.62 0.46", "O 112 (InGa2) 3.42 6.75 7.05 6.63 7.24 0.14", "O 156 (In2Ga, was InGaZn) 3.49 5.27 -4.96 -4.56 -5.17 0.78", "O 101 (In2Ga) 3.56 6.22 6.03 5.51 6.32 0.38", "O 99 (Ga3) 3.64 5.79 5.78 5.32 6.00 0.02", "O 139 (InGaZn) 3.73 5.51 5.70 5.16 5.95 0.38", "O 137 (In2GaZn, was InGaZn) 3.83 -4.01 -2.91 -2.64 -3.10 0.47", "O 145 (InGaZn) 3.92 6.36 6.38 5.86 6.60 0.24", "Ga 25 (4 O) 3.94 10.1 13.4 13.5 13.7 0.54"]}, "run_times": ["r²SCAN ground state, with core levels and field gradients, in VASP, 2 runs (168 to 169 atoms): 1,084 to 1,453 s each on 16 vCPUs (AMD EPYC, Intel Xeon).", "LAK ground state, with core levels and field gradients, in VASP (169 atoms): 886 s on 16 vCPUs (Intel Xeon).", "HSE06 ground state, with core levels and field gradients, in VASP (169 atoms): 2,811 s on 16 vCPUs (AMD EPYC)."]}